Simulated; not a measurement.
{"formula": "PdPt5Cu6", "space_group": "P2/m", "property": "plasma frequency and Fermi velocity", "method": {"name": "r²SCAN", "program": "The DFT code and BoltzTraP2 26.3.1", "known_error": "In our tests on 28 metals, its plasma frequencies missed the measured ones by 13% in the median and were mostly too high, most of all in the magnets Fe and FeSn, at 1.7 and 2.6 times the measured."}, "notes": ["The sums over the Fermi surface are at 300 K, without spin–orbit coupling. The plasma frequency is Drude's, unscreened. All electrons are taken to have one mean free path λ, which isn't calculated. Correlations that make electrons heavier are left out."], "caution": "Some of these results are doubtful; see the notes after them.", "structure": {"cell": {"a": 4.491, "b": 5.502, "c": 6.551, "beta": 94.93}, "sites": [["Pd", "1a", 0, 0, 0], ["Pt", "1b", 0, 0.5, 0], ["Pt", "2m", 0.3388, 0, 0.6686], ["Pt", "2n", 0.3368, 0.5, 0.669], ["Cu", "2j", 0.5, 0.2503, 0], ["Cu", "4o", 0.1626, 0.2504, 0.3349]], "relaxed_in": "r²SCAN", "starting_structure": "a calculated one from the Alexandria database"}, "values": {"plasma_frequency_eV": 6.03, "rms_fermi_velocity_1e5_m_per_s": 5.17, "resistivity_times_mean_free_path_1e-16_ohm_m2": 8.43, "lowest_plasma_frequency_eV": 5.57, "highest_plasma_frequency_eV": 6.38, "resistivity_times_mean_free_path_along_best_axis_1e-16_ohm_m2": 7.36, "resistivity_times_mean_free_path_along_worst_axis_1e-16_ohm_m2": 10.7}, "ground_state": {"method": "r²SCAN", "program": "dft", "energy_above_hull_meV_per_atom": 25, "magnetic_order": "none"}, "notes_on_the_results": {"notes": ["The plasma frequency is 6.38 eV at 4° from [10−1], 6.12 along b and 5.57 at 25° from [101], with a root mean square of 6.03. On their own k-mesh, these sums have 0.70 states per eV and atom at the Fermi level.", "The resistivity times λ is 7.36 × 10⁻¹⁶ Ω m² at 3° from [10−1], 7.92 along b and 10.7 at 25° from [101], with a harmonic mean of 8.43.", "A check of the slopes at some points suggests that the interpolation makes the plasma frequency about 5% too low."]}, "run_times": {"this_property": ["r²SCAN single point with band energies, 46 runs (12 atoms, 288 k-points): from 16 s (bands at 144 k-points) to 53 s (bands at 682 k-points) on 16 vCPUs, summing to 21 min.", "BoltzTraP2, band interpolation and Boltzmann transport, 4 runs (12 atoms, 14 bands): from 10 s (144 irreducible k-points) to 51 s (2,648 irreducible k-points) on 4 vCPUs (AMD EPYC), summing to 96 s.", "BoltzTraP2, band interpolation and Boltzmann transport, 2 runs (12 atoms, 14 bands): 3.1 min (7,257 irreducible k-points) and 12 min (15,008 irreducible k-points) on 32 vCPUs.", "Together these used 14 vCPU-hours."]}}